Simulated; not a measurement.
{"formula": "CdZnS2", "space_group": "Pmc2_1", "property": "large polarons", "method": {"name": "r²SCAN, by Fröhlich's model and Feynman's solution of it, from the band masses, the Born charges and the vibrations at Γ", "program": "dft", "known_error": "In our tests on six simple semiconductors and halides, the electrons' coupling lay within 20% of the value that follows from measurements in five (listed by Devreese, arXiv:cond-mat/0004497) and was half of it in CuCl (whose measured phonon we took from memory), and holes, edges of d or f bands and compounds of Pb, Bi or Po weren't tested."}, "notes": ["Masses are in electron masses, at the polar phonons' energy from each band edge, and α is the Fröhlich coupling. The model leaves out short-range forces, which can trap a carrier whatever its α.", "The remaining notes are on the crystal's structure and ground state.", "The gap in r²SCAN is typically 20 to 30% too narrow, by our tests."], "structure": {"cell": {"a": 3.951, "b": 6.937, "c": 6.516}, "sites": [["Cd", "2a", 0, 0.1718, 0], ["Zn", "2b", 0.5, 0.338, 0.4961], ["S", "2a", 0, 0.1803, 0.3903], ["S", "2b", 0.5, 0.3533, 0.8548]], "relaxed_in": "r²SCAN", "starting_structure": "a calculated one from the Alexandria database"}, "values": {"electron_frohlich_coupling": 0.565, "electron_polaron_binding_meV": 22, "electron_polaron_mass_m_e": 0.2, "hole_frohlich_coupling": 1.23, "hole_polaron_binding_meV": 48, "hole_polaron_mass_m_e": 1.1, "mean_longitudinal_polar_phonon_meV": 38}, "ground_state": {"method": "r²SCAN", "program": "dft", "energy_above_hull_meV_per_atom": 13, "magnetic_order": "none"}, "notes_on_the_results": {"notes": ["ε∞ is 5.42 and ε₀ is 8.82, and 1/ε∞ − 1/ε₀, as a mean over directions, is 0.0710. The longitudinal polar modes that screen most lie at about 39 meV.", "Electrons, at Γ: the conductivity mass is 0.18, and α uses ⟨√m⟩² = 0.18. Summed over the polar modes, α is 0.56, and with a mean phonon of 38 meV the length √(ħ/2mω) is 23.6 Å. The polaron is bound by 21.9 meV, and its mass is 0.20.", "Holes, at Γ: the conductivity mass is 0.79, and α uses ⟨√m⟩² = 0.85. Summed over the polar modes, α is 1.23, and with a mean phonon of 39 meV the length √(ħ/2mω) is 10.8 Å. The polaron is bound by 48.0 meV, and its mass is 1.1. With the band's anisotropy, the coupling adds to the polaron's mass, to first order, as α = 1.65 would in a round band. By direction and band, the masses run from about 0.20 to 1.8 or more, so one mass stands for them only roughly.", "Each band within 0.12 eV of an edge is calculated out to 0.4 Å⁻¹ from it, and interpolated smoothly between the calculated directions. The conductivity mass is from the carriers' mean squared speed in those bands, by Boltzmann's weights. Their kT is set to two fifths of the phonons' energy, so that a parabolic band's current would be carried at that energy.", "For the coupling and the range of masses, a band is taken as a parabola in each direction, which understates α and the polaron's mass where it flattens further out. Where it doesn't reach the phonons' energy, the parabola is fitted where it comes nearest to that, and is rough. In the coupling, a split-off band counts by its Boltzmann factor at 300 K, or is left out if it's over 0.04 eV away and flat in some direction. A polaron's mass is the conductivity mass times the factor that Feynman's whole solution gives for the ellipsoid that best fits its band."]}, "run_times": {"this_property": ["r²SCAN DFPT Γ-point phonons, permittivity and Born charges with their ground state (8 atoms, 90 k-points, further k-points of its own for the field's response): 36 s on 16 vCPUs (AMD EPYC).", "r²SCAN single point with band energies (8 atoms, 54 k-points, bands at 56 k-points): 23 s on 4 vCPUs (Intel Xeon).", "Together these used 11 vCPU-minutes."]}}